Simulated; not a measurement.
{"formula": "Fe2NbS3", "space_group": "P2_1/m", "property": "orbital make-up of the electronic states", "method": {"name": "r²SCAN+rVV10, with Löwdin's projections of the states", "program": "our DFT code", "known_error": "In our tests on 61 crystals, our DFT code and VASP agreed within 0.05 eV on a centre and 1 point on a share nine times in ten, but another choice of orbitals often changes a share by 10 to 60% of itself, and typically moves a centre by 0.1 eV, or by 0.3 for an early metal's d and 0.7 for a metal's p."}, "notes": ["Our DFT code projects the states on free atoms' orbitals, made orthogonal by Löwdin's method, and our own script averages over energy, so counts and shares are approximate.", "A shell's centre is the mean energy of the middle 80% of its filled states, over all its element's atoms, and its marks are the means around their 10% and 90% points. Its count includes its share of the bonds, so a formally empty shell has one too.", "Energies are from the Fermi level, and states are counted down to −12 eV, or −17 for Nb 4d and S 3p. A shell may have gaps between its marks, so its centre is a mean and needn't be a level. Weight in a distant band can pull a mark far out, and the centre too.", "Densities of states are of both spins, and are converged to about 5%, except beside narrow peaks and in dips. Those at the Fermi level are averaged over about 0.1 eV, so beside a steep edge they take in its tail.", "The rest of the states lies in shells that aren't named, such as most elements' outer s, or in no orbital, as between the atoms. Most metals' empty p shells aren't projected on, so their neighbours' counts and shares take in part of that weight.", "The remaining notes are on the crystal's structure and ground state.", "Without a U, r²SCAN+rVV10 can turn an insulating sulfide or selenide with moments into a metal, as r²SCAN did GaV₄S₈ in our tests, though most such metals had no gap in HSE06 either.", "r²SCAN+rVV10 can give a metal moments that are too large, or that the real one lacks, and can choose the wrong order.", "r²SCAN puts the magnetic metals Cr, Fe and Co too low in energy beside many of their compounds, so this crystal's energy above the hull may be too high."], "caution": "The crystal's structure or ground state is in some doubt; see the notes after the results.", "structure": {"cell": {"a": 6.893, "b": 3.415, "c": 9.469, "beta": 99.58}, "sites": [["Fe", "2e", 0.0556, 0.25, 0.4281], ["Fe", "2e", 0.5965, 0.25, 0.085], ["Nb", "2e", 0.2574, 0.25, 0.7092], ["S", "2e", 0.5902, 0.25, 0.8369], ["S", "2e", 0.7177, 0.25, 0.4899], ["S", "2e", 0.9278, 0.25, 0.1793]], "relaxed_in": "r²SCAN+rVV10", "starting_structure": "a guess, made by putting other elements into a known structure and scaling its cell"}, "values": {"filled_shells": {"Fe 3d": {"electrons_per_atom": 6.6, "centre_eV": -3.01, "lower_mark_eV": -5.4, "upper_mark_eV": -0.9}, "Nb 4d": {"electrons_per_atom": 4.2, "centre_eV": -3.67, "lower_mark_eV": null, "upper_mark_eV": -0.8}, "S 3p": {"electrons_per_atom": 4.6, "centre_eV": -4.39, "lower_mark_eV": -6.3, "upper_mark_eV": -1.7}}, "states_at_the_fermi_level_per_eV_per_atom": 0.18, "mean_states_per_eV_per_atom_in_ranges_from_the_fermi_level": {"−1.5 to 0 eV": 0.53, "−0.3 to 0 eV": 0.19, "0 to 0.3 eV": 0.18, "0 to 1.5 eV": 0.6}, "shares_at_the_fermi_level_percent": {"Fe 3d": 52, "S 3p": 23, "Nb 4d": 20, "the rest": 5}, "states_at_the_fermi_level_per_eV_per_atom_of_its_element": {"Fe 3d": 0.28, "Nb 4d": 0.21, "S 3p": 0.082}}, "ground_state": {"method": "r²SCAN+rVV10", "program": "our DFT code", "energy_above_hull_meV_per_atom": 154, "magnetic_order": "ferrimagnetic", "kind_of_order_is_decided_in_this_method": false}, "notes_on_the_results": {"notes": ["Part of Nb 4d lies far down, among the s bands, which pull its lower mark down to −9.1 eV, so that isn't given as a value.", "Within 1.5 eV of the Fermi level the density of states, per eV and atom and averaged over about 0.1 eV, is highest (1.06) at +1.30 eV. Within 1.5 eV of the Fermi level it is lowest (0.15) at +0.30 eV.", "The remaining notes are on the crystal's structure and ground state.", "The magnetic order is undecided, since the lowest states are too close to rank with confidence."]}, "run_times": {"this_property": ["Our DFT code, r²SCAN+rVV10 single point with density of states (12 atoms, 240 k-points, 1,330-point k-mesh for the density of states, spin-polarised): 97 s on 16 vCPUs (AMD EPYC)."]}}